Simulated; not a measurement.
{"formula": "CoSi", "space_group": "Pm-3m", "property": "lattice thermal conductivity", "of": {"temperature_K": 600}, "method": {"name": "the phonons' Boltzmann equation with three-phonon, four-phonon and isotope scattering but none by electrons or spins, and wave-like tunnelling between branches, on forces from r²SCAN", "program": "The DFT code, phono3py 4.13 and FourPhonon 1.3, with our own scripts for the force constants", "known_error": "In our test on six metals, against the lattice's part in published calculations that have the electrons' scattering, three came within 15% and three were about 2 to 4 times too high, and four carbides and nitrides that we checked for their high values were 4 to 9 times too high."}, "notes": ["The conductivity is a mean over directions, for the perfect lattice as it is at 0 K, whether or not that survives to this temperature.", "The force constants were fitted to the forces in 72 randomly displaced supercells, without the long-range forces of Born charges, which need a gap.", "The forces are those of the ferromagnetic state that was calculated, at 0 K. Heat that the spins carry is left out, and so is their scattering of phonons. That scattering would lower the lattice's part, above all where the spins are disordered.", "In r²SCAN the crystal has no gap, or one of under 0.1 eV. Heat that electrons carry, which is most of a good metal's, is left out, and so is their scattering of phonons. In our test, InAs, InSb and black phosphorus, whose calculated gaps are under 0.1 eV, came within 13% of their measured conductivities. Cu, TiC and θ-TaN came within 15% of the lattice's part in published calculations that have that scattering, but W was 4 times as high. Al was about 2 to 3.5 times as high as published even without it. TiN, HfN, TaC and NbC, which were checked for their high values, were 4 to 9 times as high as published lattice parts.", "The strongest bonds set the cubic forces' share, which says little of a loosely held atom.", "The carriers' medians are weighted by the heat that each mode carries, and that of the free path needn't be the product of the other two. These medians follow whichever modes still carry the heat, so more scattering can raise them.", "Branches are counted from the lowest at each wavevector.", "The phonons' mesh has 9,261 wavevectors, and a listed mode's share of the heat is that of all its equivalent wavevectors together. The modes nearest Γ also stand for the longer waves that the mesh misses, so their shares, and those of the lowest frequencies, depend on the mesh.", "Tunnelling between branches is in the conductivity, and is left out of the shares of the heat and of the medians. Tunnelling isn't calculated again for any figure in grains, with one isotope or without four-phonon scattering.", "The grains' walls are taken to scatter every phonon.", "The heat capacity and the diffusivity too are the vibrations' alone.", "The supercells' electrons are smeared by 0.2 eV, which weakens any anomaly that comes from the Fermi surface.", "Wavevectors q are in the reciprocal axes of the conventional cell.", "The remaining notes are on the crystal's structure and ground state.", "A real form can lie above another if it is made at high pressure or temperature. DFT can also misrank two forms, as r²SCAN puts rutile above anatase, and hcp Co above bcc.", "r²SCAN puts the magnetic metals Cr, Fe and Co too low in energy beside many of their compounds, so one that has been made can seem unstable, most of all where that element is among its competing phases.", "r²SCAN can give a metal moments that are too large, or that the real one lacks, and can choose the wrong order."], "caution": "Some of these results are doubtful; see the notes after them.", "structure": {"cell": {"a": 2.763}, "sites": [["Co", "1a", 0, 0, 0], ["Si", "1b", 0.5, 0.5, 0.5]], "relaxed_in": "r²SCAN", "starting_structure": "a calculated one from the Materials Project"}, "values": {"conductivity_W_per_m_K": 5.1, "isotopically_pure_conductivity_W_per_m_K": 5.1, "conductivity_in_100_nm_grains_W_per_m_K": 4.6, "lattice_thermal_diffusivity_mm2_per_s": 1.3, "isochoric_heat_capacity_MJ_per_m3_K": 3.79, "heat_carriers": {"median_free_path_nm": 4.0, "median_speed_km_per_s": 3.1, "median_lifetime_ps": 1.1, "percent_of_heat_capacity_that_carries_half_the_heat": 6.4}, "frequency_below_which_heat_is_carried_cm-1": {"50%": 153, "90%": 290}, "percent_of_heat_by_frequency_cm-1": {"0 to 50": 10, "50 to 100": 17, "100 to 150": 22, "150 to 200": 24, "200 to 250": 17, "250 to 300": 3, "300 to 350": 7, "over 350": 1}, "percent_of_heat_by_branch": {"1": 27, "2": 26, "3": 36, "4": 4, "5": 4, "6": 2}, "modes_that_carry_the_most_heat": [{"branch": 3, "at": "q = (1/21, 0, 0)", "equivalent_wavevectors": 6, "frequency_cm-1": 39, "speed_km_per_s": 6.6, "lifetime_ps": 21, "percent_of_heat": 4.3}, {"branch": 3, "at": "q = (1/21, 1/21, 0)", "equivalent_wavevectors": 12, "frequency_cm-1": 59, "speed_km_per_s": 6.9, "lifetime_ps": 6.4, "percent_of_heat": 2.5}, {"branch": 3, "at": "q = (2/21, 1/21, 0)", "equivalent_wavevectors": 24, "frequency_cm-1": 88, "speed_km_per_s": 6.4, "lifetime_ps": 2.5, "percent_of_heat": 1.4}, {"branch": 3, "at": "q = (2/21, 1/21, 1/21)", "equivalent_wavevectors": 24, "frequency_cm-1": 99, "speed_km_per_s": 6.3, "lifetime_ps": 2.2, "percent_of_heat": 1.2}, {"branch": 3, "at": "q = (1/7, 2/21, 1/21)", "equivalent_wavevectors": 48, "frequency_cm-1": 141, "speed_km_per_s": 5.2, "lifetime_ps": 1.7, "percent_of_heat": 1.2}, {"branch": 2, "at": "q = (1/21, 0, 0)", "equivalent_wavevectors": 6, "frequency_cm-1": 23, "speed_km_per_s": 3.9, "lifetime_ps": 16, "percent_of_heat": 1.1}, {"branch": 1, "at": "q = (1/21, 0, 0)", "equivalent_wavevectors": 6, "frequency_cm-1": 23, "speed_km_per_s": 3.9, "lifetime_ps": 16, "percent_of_heat": 1.1}, {"branch": 3, "at": "q = (1/21, 1/21, 1/21)", "equivalent_wavevectors": 8, "frequency_cm-1": 73, "speed_km_per_s": 6.9, "lifetime_ps": 4.3, "percent_of_heat": 1.0}], "heat_capacity_weighted_anharmonic_linewidth_percent_of_frequency": 3.1, "cubic_forces_at_classical_thermal_displacements_percent_of_harmonic": 28, "four_phonon_percent_of_heat_carrying_phonons_scattering": 13, "tunnelling_percent_of_conductivity": 3}, "ground_state": {"method": "r²SCAN", "program": "dft", "energy_above_hull_meV_per_atom": 154, "magnetic_order": "ferromagnetic"}, "notes_on_the_results": {"notes": ["These force constants put the top of the spectrum at 397 cm⁻¹, where frozen waves give 421, so the fit is doubtful.", "The conductivity would be 20% higher without four-phonon scattering, and 5% lower in the relaxation-time approximation.", "Our own correction for the longest sound waves, which phono3py's mesh samples poorly, gives 5% of the conductivity.", "A separate calculation of its harmonic spectrum, by frozen waves, found no imaginary mode at its own wavevectors.", "The remaining notes are on the crystal's structure and ground state.", "The crystal lies 154 meV per atom above another structure of this formula, a measured one (COD 1010036) in space group P2_13."]}, "run_times": {"this_property": ["Drawing of randomly displaced supercells: 1 s on 4 vCPUs (AMD EPYC).", "r²SCAN single point, 76 runs (spin-polarised): from 13 s (20 atoms, 4×4×4 k-mesh) to 90 s (30 atoms, 150 k-points) on 16 vCPUs, summing to 35 min.", "phono3py and FourPhonon, phonon Boltzmann transport with three-phonon scattering and randomly sampled four-phonon processes, after a fit of force constants to given forces (2 atoms, 9,261 three-phonon q-points): 2.8 min on 16 vCPUs (Intel Xeon).", "Together these used 10 vCPU-hours."]}}